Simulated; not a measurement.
{"formula": "BaFe2(P2O7)2", "space_group": "C2/c", "property": "orbital make-up of the electronic states", "method": {"name": "r²SCAN+U (U = 2.5 eV on Fe), with Löwdin's projections of the states", "program": "our DFT code", "known_error": "In our tests on eleven compounds of Cr to Ni, VASP's U, which acts on other orbitals than our DFT code's, gave the d states 1 to 9 points more of the valence edge, in one made the lowest empty state another band's, and moved the d states' centre up by up to 0.4 eV and the anion's p down by up to 0.6 in the five where those were compared, while another choice of orbitals often changes a share by 10 to 60% of itself."}, "notes": ["Our DFT code projects the states on free atoms' orbitals, made orthogonal by Löwdin's method, and our own script averages over energy, so counts and shares are approximate.", "A shell's centre is the mean energy of the middle 80% of its filled states, over all its element's atoms, and its marks are the means around their 10% and 90% points. Its count includes its share of the bonds, so a formally empty shell has one too.", "What a shell has below the lowest energy that is counted, as in the 2s bands of N, O and F, is left out, so its count can be short.", "Energies are from the valence-band top, and states are counted down to −12 eV, or −17 for Ba 5p. A shell may have gaps between its marks, so its centre is a mean and needn't be a level. Weight in a distant band can pull a mark far out, and the centre too.", "The U lowers the filled states of the shell that it acts on and raises the empty ones, so these figures depend on its size.", "The shares of the highest filled and the lowest empty state are means over any states that are degenerate with them. Those within 0.3 eV can differ, since a flatter band nearby can outweigh that state.", "The rest of the states lies in shells that aren't named, such as most elements' outer s, or in no orbital, as between the atoms. Most metals' empty p shells aren't projected on, so their neighbours' counts and shares take in part of that weight.", "The empty d shell of Ba is projected on for the shares, and not for the counts.", "The d shell of Ba is wide enough to take in part of the neighbours' states, so its weight in the filled states can be too high.", "These states are calculated without spin–orbit coupling, which would split Ba 5p.", "The remaining notes are on the crystal's structure and ground state.", "A real form can lie above another if it is made at high pressure or temperature. DFT can also misrank two forms, as r²SCAN puts rutile above anatase, and hcp Co above bcc.", "In our tests on oxides, the gap in r²SCAN with a U missed measured ones by 0.5 eV on average, and was about as often too wide as too narrow.", "r²SCAN+U can choose the wrong magnetic order, or give one to a crystal that really has none."], "caution": "The crystal's structure or ground state is in some doubt; see the notes after the results.", "structure": {"cell": {"a": 10.64, "b": 10.485, "c": 9.71, "beta": 103.21}, "sites": [["Ba", "4c", 0.25, 0.25, 0], ["Fe", "4a", 0, 0, 0], ["Fe", "4e", 0, 0.4506, 0.25], ["P", "8f", 0.0596, 0.3096, 0.5571], ["P", "8f", 0.2194, 0.0436, 0.2992], ["O", "8f", 0.0217, 0.1739, 0.5848], ["O", "8f", 0.0336, 0.4014, 0.8941], ["O", "8f", 0.0654, 0.3304, 0.4051], ["O", "8f", 0.1261, 0.0821, 0.1631], ["O", "8f", 0.1556, 0.0078, 0.4176], ["O", "8f", 0.1821, 0.4421, 0.2146], ["O", "8f", 0.1999, 0.3262, 0.6589]], "relaxed_in": "r²SCAN+U (U = 2.5 eV on Fe)", "starting_structure": "a measured one from the Crystallography Open Database"}, "values": {"filled_shells": {"Ba 5p": {"electrons_per_atom": 6.0, "centre_eV": -10.56, "lower_mark_eV": -10.7, "upper_mark_eV": -9.5}, "Fe 3d": {"electrons_per_atom": 5.6, "centre_eV": -5.81, "lower_mark_eV": -7.7, "upper_mark_eV": -2.0}, "P 3p": {"electrons_per_atom": 1.1, "centre_eV": -5.32, "lower_mark_eV": -8.9, "upper_mark_eV": -2.3}, "O 2p": {"electrons_per_atom": 5.1, "centre_eV": -2.95, "lower_mark_eV": -6.9, "upper_mark_eV": -0.6}}, "shares_within_0.3_eV_of_the_valence_band_top_percent": {"O 2p": 94, "Fe 3d": 4, "the rest": 2}, "shares_within_0.3_eV_of_the_conduction_band_bottom_percent": {"Fe 3d": 91, "O 2p": 7, "P 3p": 1, "the rest": 1}, "shares_of_the_highest_filled_state_percent": {"O 2p": 94, "Fe 3d": 4, "the rest": 1}, "shares_of_the_lowest_empty_state_percent": {"Fe 3d": 93, "O 2p": 4, "P 3p": 1, "the rest": 1}}, "ground_state": {"method": "r²SCAN+U", "program": "our DFT code", "energy_above_hull_meV_per_atom": 8, "magnetic_order": "ferrimagnetic"}, "notes_on_the_results": {"notes": ["The highest energy at which Ba 5p holds most of the states is −10.44 eV, and the next band begins 0.30 eV above that.", "The remaining notes are on the crystal's structure and ground state.", "The crystal lies 8 meV per atom above another structure of this formula, a measured one (COD 1562446) in space group P-1.", "Its opposed Fe moments are equal, as in an antiferromagnet, and it counts as ferrimagnetic only because no symmetry relates their sites."]}, "run_times": {"this_property": ["Our DFT code, r²SCAN+U single point with density of states, 2 runs (42 atoms, 48 k-points, 384-point k-mesh for the density of states, spin-polarised): 5.8 to 8.0 min each on 16 vCPUs (AMD EPYC).", "Of these, the runs added for the analysis of the shells (methods run: r²SCAN+U) used 93 vCPU-minutes.", "Of these, the runs added for the analysis of the band edges (methods run: r²SCAN+U) used 2.1 vCPU-hours.", "A calculation may also rest on runs that weren't added for it."]}}